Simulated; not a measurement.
{"material": "amorphous SiO₂/largely crystalline HfO₂ with an oxide layer of 75% Sn and 25% Y", "family": "dipole layers between amorphous silica and largely crystalline hafnia", "design": {"dopant": "Sn", "codopant": "Y", "share": 25}, "added_cations_1e14_per_cm2": {"Sn": 5.44, "Y": 1.81}, "method": "Learned potentials made this structure. NEP89 quenched the two films, and PET-MAD relaxed them, and then, with every mass set to 25 u, melted the middle of the stack at 5000 K, held it at 3200 K for 4.5 ps, cooled it to 1400 K in 9 ps and then to 100 K, and relaxed it. r²SCAN at 500 eV (PAW, Γ point, dipole correction) then relaxed it for up to 12 steps, towards 0.12 eV/Å. Atoms tagged 0 stayed where the potentials put them, and those tagged 2 moved as one body. The undoped stacks' and crystalline oxides' values were calculated beforehand in the DFT code, with the same PAW files. A threshold shift is the vacuum step of a blank, which is the same stack with a layer of HfO₂, less this stack's.", "check_against_measurements": "This method missed its check: for six elements, differences between mean shifts were 0.32 V off, where 0.25 was allowed and predicting no change gives 0.44. That supports a large change's direction, and not its size. The other quantities are unchecked. No measured shift was compared for Sn. Measured with Y alone, in other stacks: −0.14 V for 0.1 nm of its oxide, and −0.22 V for 0.7 nm (Zheng et al., IEEE Transactions on Electron Devices, 2022).", "limits": "There is no silicon channel, gate metal or fixed charge, and the layer was put at the interface by hand. The potentials have no explicit long-range electrostatics. PET-MAD's energies favour large dipoles more than r²SCAN's do, so it probably exaggerates differences between layers. The slab's free faces can set its gap. The melt's height is fixed by an assumed volume for each oxide, which the added thickness mostly repeats.", "note": "This is one small glass. Its step scatters from glass to glass by 0.6 to 1.2 V, depending on the layer, so only the mean of many is a prediction. A state's shares are as the DFT code divides it among the atoms, and another division would give other shares.", "zero_of_the_shifts": "The blank only adds HfO₂ to HfO₂, which should shift nothing, yet its vacuum step lies 0.26 ± 0.05 V from that of the stack with no layer, for an unknown cause. So the zero of these shifts is unsure by about that much, and those from the blank were mostly more negative than the measured ones. This layer's mean shift is negative from the blank and positive from the stack with no layer, so the calculation doesn't show which way it moves a threshold.", "threshold_shift_of_all_cells_V": {"mean": -0.056, "standard_error": 0.067, "cells": 123, "mean_from_the_stack_with_no_layer": 0.187}, "r2SCAN": {"vacuum_step_hafnia_less_silica_eV": -0.65, "slab_gap_eV": 2.422, "highest_filled_state_shares": {"O": 0.95, "Si": 0.0, "Hf": 0.05, "Sn": 0.0, "Y": 0.0}, "lowest_empty_state_shares": {"O": 0.58, "Si": 0.05, "Hf": 0.01, "Sn": 0.36, "Y": 0.01}, "threshold_shift_V": -1.212, "largest_force_left_eV_per_angstrom": 0.956, "dopants": {"Sn": {"effective_coordination_number": 4.49, "oxygen_bond_angstrom": 1.988, "share_of_its_oxygens_on_Si": 0.46, "share_of_its_oxygens_on_Hf": 0.42}, "Y": {"effective_coordination_number": 5.53, "oxygen_bond_angstrom": 2.267, "share_of_its_oxygens_on_Si": 0.2, "share_of_its_oxygens_on_Hf": 0.5}}, "Si_O_Si_bridges": 41, "oxygens_on_one_Si": 14, "O_O_bonds": 0}, "structure_from_the_learned_potentials": {"cell_angstrom": [10.5, 10.5, 29.0], "elements": "O O O O Si O Si O O O O O Si O O Si Si Si O Si Si O O O Si O Si O O Si O O O Si O O O O O Si Si O O Si O O O O O Si Si O O O O O O Si Si O Si O O O Si Si O O Si O O Si O Hf Hf O O O O O O O O O O O O Hf O O Hf Hf O O O Hf Hf O O Hf O Hf Hf O Hf Hf Hf Hf O O Hf O Hf O O O O O O O O O O Hf O O O O Hf Hf Hf Hf O O O O Hf O Hf O O Hf O O Sn O O O O O Sn Y O O O O O Sn Sn Sn O O Y O Sn O O", "tags": "01001111001000010100011011110001001000001110110010001011111100011010110121211222221112211222122211121112112111222212111121112122211212222221211111111111111111111111111", "positions_angstrom": [[7.958, 3.794, 7.518], [6.36, 8.621, 9.845], [5.118, 6.359, 5.218], [9.864, 5.05, 5.967], [2.84, 9.818, 9.367], [0.821, 2.94, 9.695], [4.416, 3.647, 10.243], [5.168, 8.947, 14.594], [9.252, 0.925, 7.669], [0.346, 1.408, 5.536], [5.677, 3.956, 13.522], [6.62, 9.999, 7.532], [1.799, 3.466, 8.48], [5.679, 4.941, 7.306], [5.818, 0.955, 5.358], [1.222, 8.397, 11.556], [1.825, 1.175, 6.214], [6.237, 8.652, 11.461], [1.164, 7.209, 6.424], [4.845, 2.131, 5.909], [5.746, 4.946, 5.674], [5.926, 3.616, 9.57], [7.165, 2.315, 12.029], [1.703, 10.051, 6.219], [1.06, 1.433, 10.289], [6.546, 10.175, 11.994], [8.232, 6.384, 11.726], [7.518, 4.953, 11.932], [5.318, 7.782, 7.547], [0.31, 5.913, 6.998], [3.46, 8.271, 5.872], [10.481, 0.503, 14.846], [8.858, 8.914, 8.698], [5.643, 9.071, 8.48], [2.44, 9.196, 10.816], [2.117, 8.838, 8.298], [7.311, 4.863, 5.209], [4.976, 3.59, 5.157], [1.847, 2.175, 7.502], [2.095, 8.552, 6.699], [9.53, 7.527, 9.305], [0.332, 9.276, 12.632], [7.947, 0.657, 10.043], [9.296, 1.217, 6.039], [9.623, 6.415, 12.582], [3.285, 3.702, 9.08], [4.357, 10.012, 8.798], [9.771, 6.56, 8.024], [8.504, 6.616, 10.162], [6.4, 3.652, 7.99], [5.002, 7.804, 5.947], [8.697, 2.614, 5.463], [0.277, 7.826, 10.343], [8.28, 0.032, 5.49], [10.433, 0.325, 9.9], [8.956, 0.589, 12.586], [4.256, 5.076, 11.047], [9.078, 0.046, 9.023], [7.661, 0.822, 11.643], [2.042, 7.413, 12.586], [6.719, 10.214, 5.894], [3.318, 1.574, 5.636], [5.481, 2.404, 7.419], [1.292, 1.509, 11.893], [9.878, 10.223, 13.584], [8.514, 4.124, 6.021], [2.406, 0.853, 9.58], [6.064, 8.851, 5.27], [7.146, 3.691, 12.888], [7.315, 7.653, 12.184], [1.253, 4.799, 7.731], [2.575, 3.27, 15.098], [6.322, 2.462, 22.019], [3.533, 9.673, 19.735], [7.786, 2.46, 23.412], [4.781, 8.109, 11.803], [8.214, 4.093, 17.505], [1.068, 5.963, 22.022], [1.069, 9.467, 22.019], [1.071, 2.466, 22.029], [9.044, 9.476, 21.821], [3.833, 7.716, 23.778], [8.847, 0.671, 18.042], [0.726, 7.216, 15.567], [0.245, 9.376, 17.79], [6.639, 4.208, 23.841], [3.796, 9.477, 21.822], [9.307, 2.332, 19.514], [7.305, 5.72, 19.449], [3.831, 4.214, 23.789], [5.209, 7.711, 22.312], [7.791, 5.959, 23.411], [2.522, 4.066, 19.28], [1.394, 7.715, 23.831], [9.047, 2.463, 21.83], [5.203, 0.713, 22.311], [6.278, 4.111, 18.485], [5.863, 4.791, 16.397], [2.507, 0.833, 19.717], [10.453, 0.716, 22.314], [8.514, 7.662, 18.311], [6.388, 0.697, 18.414], [9.278, 9.462, 19.313], [6.644, 7.71, 23.837], [3.521, 6.032, 19.685], [0.334, 0.87, 16.834], [7.791, 9.464, 23.408], [3.744, 2.39, 19.738], [7.301, 2.441, 19.287], [0.286, 2.568, 18.095], [2.541, 5.963, 23.408], [6.318, 9.462, 22.022], [2.54, 2.464, 23.416], [9.079, 4.214, 23.785], [5.002, 2.441, 18.13], [1.387, 0.712, 23.84], [4.109, 6.43, 14.256], [2.175, 0.504, 16.874], [2.634, 6.048, 17.722], [10.012, 4.199, 20.124], [9.078, 0.712, 23.786], [10.214, 7.737, 20.195], [4.996, 7.697, 20.155], [4.272, 6.312, 16.454], [6.636, 0.713, 23.837], [10.117, 0.655, 20.239], [3.829, 0.716, 23.785], [1.39, 4.216, 23.843], [10.456, 7.715, 22.309], [9.329, 6.048, 19.521], [1.423, 7.73, 17.404], [10.455, 4.212, 22.317], [2.505, 7.915, 19.34], [9.046, 5.965, 21.825], [9.083, 7.716, 23.778], [3.798, 5.96, 21.825], [2.54, 9.467, 23.406], [3.796, 2.468, 21.83], [5.203, 4.209, 22.316], [4.978, 4.166, 20.216], [6.32, 5.958, 22.026], [1.393, 4.259, 17.612], [5.083, 0.762, 20.223], [8.922, 9.052, 14.296], [9.802, 7.24, 14.326], [3.483, 1.938, 14.767], [8.131, 6.617, 15.218], [3.151, 4.409, 16.088], [3.108, 10.224, 13.547], [6.358, 0.243, 16.448], [3.05, 1.557, 12.782], [7.008, 8.873, 15.563], [3.131, 8.118, 16.343], [4.635, 9.951, 18.139], [2.557, 3.799, 13.499], [7.179, 9.516, 19.295], [0.202, 5.855, 17.961], [6.533, 7.554, 18.83], [4.101, 4.961, 12.96], [7.709, 4.753, 15.749], [4.957, 5.833, 18.374], [1.154, 3.014, 15.83], [4.026, 10.381, 16.021], [5.895, 7.609, 16.931], [3.694, 8.311, 13.41], [4.166, 2.476, 11.386], [8.158, 3.66, 14.17]]}, "structure_after_r2SCAN": {"cell_angstrom": [10.5, 10.5, 29.0], "elements": "O O O O Si O Si O O O O O Si O O Si Si Si O Si Si O O O Si O Si O O Si O O O Si O O O O O Si Si O O Si O O O O O Si Si O O O O O O Si Si O Si O O O Si Si O O Si O O Si O Hf Hf O O O O O O O O O O O O Hf O O Hf Hf O O O Hf Hf O O Hf O Hf Hf O Hf Hf Hf Hf O O Hf O Hf O O O O O O O O O O Hf O O O O Hf Hf Hf Hf O O O O Hf O Hf O O Hf O O Sn O O O O O Sn Y O O O O O Sn Sn Sn O O Y O Sn O O", "tags": "01001111001000010100011011110001001000001110110010001011111100011010110121211222221112211222122211121112112111222212111121112122211212222221211111111111111111111111111", "positions_angstrom": [[7.958, 3.794, 7.518], [6.341, 8.607, 9.839], [5.118, 6.359, 5.218], [9.864, 5.05, 5.967], [2.839, 9.815, 9.364], [0.835, 2.947, 9.695], [4.422, 3.638, 10.143], [5.35, 9.211, 14.322], [9.252, 0.925, 7.669], [0.346, 1.408, 5.536], [5.532, 3.837, 13.391], [6.62, 9.999, 7.532], [1.799, 3.466, 8.48], [5.679, 4.941, 7.306], [5.818, 0.955, 5.358], [1.228, 8.338, 11.526], [1.825, 1.175, 6.214], [6.168, 8.674, 11.454], [1.164, 7.209, 6.424], [4.845, 2.131, 5.909], [5.746, 4.946, 5.674], [5.959, 3.582, 9.558], [7.141, 2.316, 11.948], [1.703, 10.051, 6.219], [1.025, 1.426, 10.257], [6.522, 10.204, 11.924], [8.111, 6.353, 11.628], [7.329, 4.966, 11.84], [5.318, 7.782, 7.547], [0.31, 5.913, 6.998], [3.46, 8.271, 5.872], [10.399, 0.63, 14.671], [8.858, 8.914, 8.698], [5.643, 9.071, 8.48], [2.379, 9.218, 10.798], [2.117, 8.838, 8.298], [7.311, 4.863, 5.209], [4.976, 3.59, 5.157], [1.847, 2.175, 7.502], [2.095, 8.552, 6.699], [9.498, 7.514, 9.3], [0.274, 9.174, 12.622], [7.888, 0.674, 9.941], [9.296, 1.217, 6.039], [9.507, 6.319, 12.467], [3.312, 3.698, 8.975], [4.357, 10.012, 8.798], [9.771, 6.56, 8.024], [8.411, 6.612, 10.078], [6.4, 3.652, 7.99], [5.002, 7.804, 5.947], [8.697, 2.614, 5.463], [0.249, 7.775, 10.336], [8.28, 0.032, 5.49], [10.404, 0.323, 9.877], [8.986, 0.602, 12.367], [4.263, 5.102, 10.862], [9.056, 0.037, 8.999], [7.62, 0.837, 11.538], [2.08, 7.381, 12.536], [6.719, 10.214, 5.894], [3.318, 1.574, 5.636], [5.481, 2.404, 7.419], [1.239, 1.494, 11.863], [9.834, 10.279, 13.45], [8.514, 4.124, 6.021], [2.388, 0.85, 9.568], [6.064, 8.851, 5.27], [7.034, 3.683, 12.806], [7.248, 7.642, 12.133], [1.253, 4.799, 7.731], [2.438, 3.456, 14.849], [6.105, 2.671, 21.669], [3.308, 9.984, 19.383], [7.569, 2.669, 23.061], [4.683, 8.196, 11.773], [8.27, 4.346, 17.404], [0.852, 6.171, 21.672], [0.852, 9.676, 21.668], [0.854, 2.674, 21.678], [8.827, 9.684, 21.471], [3.616, 7.925, 23.428], [8.843, 0.896, 17.66], [0.651, 7.38, 15.231], [-0.123, 9.42, 17.486], [6.422, 4.417, 23.491], [3.579, 9.686, 21.472], [9.208, 2.553, 19.135], [7.11, 5.942, 19.138], [3.614, 4.423, 23.438], [4.992, 7.92, 21.962], [7.574, 6.168, 23.06], [2.359, 4.416, 18.962], [1.177, 7.924, 23.481], [8.83, 2.672, 21.479], [4.986, 0.922, 21.961], [6.134, 4.283, 18.284], [5.865, 4.904, 16.214], [2.291, 1.126, 19.238], [10.236, 0.924, 21.963], [8.246, 7.889, 17.926], [6.144, 0.924, 18.15], [9.085, 9.638, 19.048], [6.427, 7.919, 23.487], [3.236, 6.382, 19.325], [0.211, 0.89, 16.687], [7.574, 9.673, 23.058], [3.516, 2.693, 19.407], [7.165, 2.586, 18.95], [0.316, 2.705, 17.812], [2.324, 6.171, 23.058], [6.101, 9.671, 21.672], [2.323, 2.673, 23.066], [8.862, 4.423, 23.435], [4.799, 2.632, 17.806], [1.17, 0.921, 23.49], [4.393, 6.441, 14.049], [1.947, -0.137, 16.616], [2.484, 6.418, 17.288], [9.866, 4.416, 19.771], [8.861, 0.921, 23.436], [9.967, 7.923, 19.845], [4.775, 7.918, 19.805], [4.238, 6.334, 16.184], [6.419, 0.922, 23.487], [9.95, 0.856, 19.892], [3.612, 0.924, 23.434], [1.173, 4.425, 23.492], [10.239, 7.924, 21.959], [9.169, 6.236, 19.1], [1.499, 8.219, 16.85], [10.238, 4.421, 21.967], [2.326, 8.231, 18.918], [8.829, 6.174, 21.475], [8.866, 7.925, 23.428], [3.581, 6.169, 21.475], [2.323, 9.676, 23.056], [3.579, 2.676, 21.48], [4.986, 4.418, 21.966], [4.884, 4.251, 19.911], [6.103, 6.167, 21.676], [1.227, 4.547, 17.293], [4.829, 0.992, 19.882], [8.825, 9.169, 14.166], [9.669, 7.373, 14.068], [3.268, 2.045, 14.624], [8.068, 6.714, 15.046], [3.062, 4.507, 15.906], [3.063, 10.263, 13.452], [6.26, 0.481, 16.221], [3.027, 1.535, 12.651], [7.033, 9.04, 15.554], [3.166, 8.246, 15.559], [4.494, 10.102, 17.822], [2.497, 4.007, 13.296], [7.003, 9.751, 18.999], [0.083, 6.116, 17.624], [6.344, 7.764, 18.577], [4.11, 5.028, 12.758], [7.739, 4.86, 15.611], [4.721, 5.92, 18.141], [0.992, 3.257, 15.523], [4.001, 10.536, 15.686], [5.687, 7.742, 16.704], [3.684, 8.335, 13.495], [4.13, 2.468, 11.263], [8.06, 3.694, 14.072]]}, "run_times": ["melt and quench of 2 cells with the learned potential PET-MAD, 64 runs (167 atoms): 2,192 to 5,399 s each on 4 vCPUs (AMD EPYC, Intel Xeon).", "r²SCAN relaxation, 127 runs (167 atoms): 117 to 1,279 s each on 16 vCPUs (AMD EPYC, Intel Xeon).", "HSE06 single point, 4 runs (167 atoms): 496 to 995 s each on 16 vCPUs (AMD EPYC, Intel Xeon)."]}